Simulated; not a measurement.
{"formula": "GeV4S8", "space_group": "F-43m", "property": "dielectric response", "method": {"name": "r²SCAN+U (U = 1 eV on V) finite displacements for the vibrations and the Born charges, by forces and Berry phases, and PBEsol+U (U = 2.4 eV on V) perturbation theory for the electronic permittivity, at 0 K, in its magnetic order", "program": "dft", "known_error": "In our tests on magnetic insulators, nearly all with a U, PBEsol's electronic permittivity on its own structures was typically 17% above the measured one (17 crystals, whose mean errors ran from 5 to 40%), and in CrN, where it stood in as it does here, both permittivities were about 35% above those of one measured film."}, "notes": ["The indices and the reflectance, at normal incidence, hold well below the gap and above the vibrations, and the polarisability is by Clausius and Mossotti's relation. A single permittivity is a mean over directions, and the single index and the reflectance follow from the mean electronic permittivity. The principal indices are listed lowest first, and the birefringence is their spread.", "Tensors have x along a and y in the plane of a and b.", "The listed frequencies are harmonic, at Γ and transverse, with each degenerate set given once. Stability away from Γ wasn't calculated.", "The static permittivity is for a cell that keeps its shape, so it leaves out any part from a piezoelectric strain.", "The remaining notes are on the crystal's structure and ground state.", "r²SCAN can choose the wrong magnetic order, or give one to a crystal that really has none."], "caution": "Some of these results are doubtful; see the notes after them.", "structure": {"cell": {"a": 9.794}, "sites": [["Ge", "4a", 0, 0, 0], ["V", "16e", 0.3925, 0.3925, 0.3925], ["S", "16e", 0.134, 0.134, 0.134], ["S", "16e", 0.626, 0.626, 0.626]], "relaxed_in": "r²SCAN", "starting_structure": "a calculated one from the Materials Project"}, "values": {"static_permittivity": 14.3, "electronic_permittivity": 12.3, "ionic_permittivity": 2.01, "refractive_index": 3.51, "principal_refractive_indices": [3.447, 3.496, 3.584], "birefringence": 0.137, "reflectance_below_the_gap": 0.31, "electronic_polarisability_Å3_per_formula_unit": 45.6, "static_permittivity_tensor": [[13.6, 0, -0.6], [0, 14.1, 0], [-0.6, 0, 15.3]], "electronic_permittivity_tensor": [[12.0, 0, -0.3], [0, 12.2, 0], [-0.3, 0, 12.8]], "born_charges_e": [{"site": "Ge", "mean": 2.91, "tensor": [[2.74, 0, -0.02], [0, 2.82, 0], [0.01, 0, 3.17]]}, {"site": "V1", "mean": 1.99, "tensor": [[1.32, 0.73, -0.69], [0.45, 1.84, 0.64], [-0.72, 0.51, 2.81]]}, {"site": "V2", "mean": 1.44, "tensor": [[1.64, -0.09, 0.55], [-0.07, 1.55, -0.66], [0.36, -0.48, 1.14]]}, {"site": "S1", "mean": -0.74, "tensor": [[-0.41, 0.55, -0.14], [0.53, -0.96, 0.21], [-0.08, 0.17, -0.86]]}, {"site": "S2", "mean": -1.59, "tensor": [[-1.5, -0.39, 0.29], [-0.46, -1.74, 0.25], [0.38, 0.36, -1.52]]}, {"site": "S3", "mean": -1.68, "tensor": [[-1.61, 0.28, -0.13], [0.26, -1.54, 0.25], [-0.32, 0.28, -1.87]]}, {"site": "S4", "mean": -0.88, "tensor": [[-0.8, -0.33, 0.13], [-0.34, -0.56, -0.05], [0.38, 0.22, -1.28]]}], "infrared_active_frequencies_cm-1": [119, 126, 131, 135, 138, 142, 162, 176, 182, 187, 203, 219, 223, 225, 230, 240, 241, 264, 280, 284, 290, 294, 298, 304, 305, 311, 318, 326, 330, 331, 338, 340, 384, 409, 411, 415], "permittivity_that_each_adds": [0.0, 0.12, 0.03, 0.0, 0.01, 0.01, 0.01, 0.01, 0.04, 0.01, 0.01, 0.01, 0.0, 0.01, 0.02, 0.0, 0.0, 0.18, 0.16, 0.05, 0.01, 0.08, 0.16, 0.08, 0.02, 0.13, 0.0, 0.09, 0.15, 0.18, 0.27, 0.0, 0.0, 0.02, 0.04, 0.07], "other_optical_frequencies_cm-1": [], "highest_polar_longitudinal_frequency_cm-1": 419}, "measured": ["The measured highest infrared-active phonon that isn't an LO mode is 455 cm⁻¹, at 100 K, by infrared reflectivity, on a single crystal (Reschke et al., arXiv:1704.08602, 2017).", "The measured static permittivity is 13.2, at terahertz frequencies, by far-infrared spectroscopy (quoted by Reschke et al., arXiv:1705.07055, 2017).", "A measured frequency includes anharmonicity, which a harmonic one leaves out, and a mode that the measurement doesn't see can lie higher.", "A static permittivity can change greatly with temperature where a phonon is soft.", "Measured: electronic permittivity 12.6 (cubic lacunar spinel, single crystal, 100 K, infrared reflectivity).", "Measured: highest zone-centre phonon 454.9 cm⁻¹ (cubic lacunar spinel, single crystal, 100 K, infrared reflectivity).", "Measured: static permittivity 13.2 (lacunar spinel, far-infrared spectroscopy)."], "ground_state": {"method": "r²SCAN", "program": "dft", "energy_above_hull_meV_per_atom": 4, "magnetic_order": "antiferromagnetic", "kind_of_order_is_decided_in_this_method": false}, "notes_on_the_results": {"notes": ["In r²SCAN the gap is under 0.3 eV, so the crystal was relaxed again in r²SCAN+U, with a U of 1 eV on V. These results are for that crystal, and the structure that is given is the one from which it began. The new cell is 2.9% larger, with the space group C2, and its gap on the k-mesh is 0.61 eV. Any axes, sites and symmetries in these results are that group's.", "Perturbation theory here doesn't take r²SCAN with spin, so the electronic permittivity is PBEsol+U's, on the same structure. HSE06 gave no electronic permittivity. The response to a field didn't converge with the k-points of our usual mesh, and no finer one was run. So PBEsol stood in for HSE06, with a U of 2.4 eV on V. In our tests PBEsol+U's value was 8 to 34% above HSE06's in seven magnets, and 81% in one with a narrow gap, so it doesn't compare well with another crystal's in HSE06.", "Of the 2.01 that the ions add to the mean permittivity, 0.27 comes from the vibration at 338 cm⁻¹ (kinetic energy 71% S and 26% Ge), 0.18 from that at 264 cm⁻¹ (67% S and 30% V) and 0.18 from that at 331 cm⁻¹ (70% S and 28% Ge). The lowest vibration that adds 0.1 or more is at 126 cm⁻¹ (56% V and 38% S), and adds 0.12. The polar vibrations' mean frequency, weighted by what each adds and taken over inverse squares, is 251 cm⁻¹.", "The lowest optical vibration's kinetic energy is 60% V and 40% S, and the highest one's 58% S and 41% V.", "In r²SCAN+U the crystal relaxed again into space group F222. So the given structure's own values may differ.", "With so narrow a gap the electronic permittivity can be far off.", "A comparison in PBEsol, with a U of 2.4 eV on V, on the crystal relaxed again, gave no result. One of its runs stopped before its end. That relaxation, and any run in PBEsol with phonons or Berry phases, count in this record's times, but not in its values.", "The remaining notes are on the crystal's structure and ground state.", "The magnetic order is undecided, since the states that were compared may fill their orbitals differently.", "In its magnetic order, a distortion strains the crystal by up to 0.9% and shifts atoms by up to 0.03 Å, which is averaged out in the structure that is given.", "Calculated moments can open a gap as narrow as this crystal's in one that is really a metal, as r²SCAN's do in TaSe₂, though a real gap may also be wider."]}, "run_times": {"this_property": ["r²SCAN+U single point, 3 runs (26 atoms, 36 k-points, spin-polarised): 27 to 42 s each on 4 vCPUs (AMD EPYC), summing to 1.7 min.", "r²SCAN+U single point, 4 runs (26 atoms, spin-polarised): from 13 s (24 k-points) to 40 s (128 k-points) on 16 vCPUs (AMD EPYC), summing to 94 s.", "r²SCAN+U search for the lowest filling of the orbitals, 2 runs (26 atoms, spin-polarised, light settings): 2.2 min (9 k-points) and 6.7 min (8 k-points) on 4 vCPUs (AMD EPYC).", "r²SCAN+U relaxation, 4 runs (26 atoms, spin-polarised): from 43 s (96 k-points, 2 steps) to 73 s (36 k-points, 7 steps) on 16 vCPUs (AMD EPYC), summing to 3.8 min.", "r²SCAN+U single point with band energies, 3 runs (26 atoms, 96 k-points, spin-polarised): from 38 s (bands at 10 k-points) to 64 s (bands at 78 k-points) on 16 vCPUs (AMD EPYC), summing to 2.4 min.", "r²SCAN+U finite-difference Γ-point phonons with their ground state (26 atoms, 96 k-points, spin-polarised): 2.9 h on 16 vCPUs (AMD EPYC).", "r²SCAN+U single point with Berry-phase polarisation, 41 runs (26 atoms, 144 k-points, spin-polarised): 6.7 to 14 min each on 16 vCPUs, summing to 6.3 h.", "HSE06 single point (26 atoms, 24 k-points, spin-polarised): 27 min on 16 vCPUs (AMD EPYC).", "HSE06 DFPT permittivity and Born charges with their ground state (26 atoms, 24 k-points, spin-polarised): 4.9 h on 32 vCPUs (AMD EPYC).", "PBEsol+U single point, 4 runs (26 atoms, 24 k-points, spin-polarised): 26 to 45 s each on 4 vCPUs (AMD EPYC), summing to 2.2 min.", "PBEsol+U single point, 2 runs (26 atoms, spin-polarised): 25 s (96 k-points) and 34 s (128 k-points) on 16 vCPUs (AMD EPYC).", "PBEsol+U search for the lowest filling of the orbitals (26 atoms, 9 k-points, spin-polarised, light settings): 1.9 min on 4 vCPUs (AMD EPYC).", "PBEsol+U single point with band energies, 4 runs (26 atoms, 96 k-points, spin-polarised): from 29 s (bands at 15 k-points) to 78 s (bands at 79 k-points) on 16 vCPUs (AMD EPYC), summing to 3.6 min.", "PBEsol+U DFPT permittivity and Born charges with their ground state (26 atoms, 96 k-points, 800-point k-mesh for the field's response in a reduced basis, spin-polarised): 28 min on 32 vCPUs (Intel Xeon).", "PBEsol+U relaxation, 2 runs (26 atoms, spin-polarised): 36 s (96 k-points, 2 steps) and 40 s (36 k-points, 8 steps) on 16 vCPUs (AMD EPYC).", "PBEsol+U DFPT Γ-point phonons, permittivity and Born charges with their ground state, unfinished (26 atoms, 96 k-points, spin-polarised): 6.3 h on 16 vCPUs (AMD EPYC).", "Together these used 431 vCPU-hours."]}}